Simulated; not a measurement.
{"formula": "Tl2PtCl6", "space_group": "Fm-3m", "property": "electronic permittivity and Born charges", "method": {"name": "HSE06 perturbation theory, with the ions held, on the structure from r²SCAN+rVV10", "program": "dft", "known_error": "In our tests of HSE06 on 19 crystals without moments, the electronic permittivity was typically 2% from the measured one, and at worst 35% too low."}, "notes": ["The indices and the reflectance, at normal incidence, hold well below the gap and above the vibrations, and the polarisability is by Clausius and Mossotti's relation.", "Tensors have x along a and y in the plane of a and b, and a Born tensor is that of the atom at its site's listed position, with a row for each direction of the field.", "The structure's stability wasn't tested in HSE06.", "The values leave out spin–orbit coupling.", "The remaining notes are on the crystal's structure and ground state.", "In our tests on compounds of Rh, Ir, Pd, Pt or Au with oxygen or a halogen, the gap in r²SCAN+rVV10 was typically 30 to 50% narrower than HSE06's, which may itself be too wide."], "values": {"electronic_permittivity": 4.11, "refractive_index": 2.03, "principal_refractive_indices": [2.027, 2.027, 2.027], "birefringence": 0.0, "reflectance_below_the_gap": 0.115, "electronic_polarisability_Å3_per_formula_unit": 27.7, "electronic_permittivity_tensor": [[4.11, 0, 0], [0, 4.11, 0], [0, 0, 4.11]], "born_charges_e": [{"site": "Tl", "mean": 1.88}, {"site": "Pt", "mean": 1.67}, {"site": "Cl", "mean": -0.91, "tensor": [[-1.38, 0, 0], [0, -0.67, 0], [0, 0, -0.67]]}]}, "structure": {"cell": {"a": 9.694}, "sites": [["Tl", "8c", 0.25, 0.25, 0.25], ["Pt", "4a", 0, 0, 0], ["Cl", "24e", 0.2399, 0, 0]], "relaxed_in": "r²SCAN+rVV10", "starting_structure": "a measured one from the Crystallography Open Database"}, "ground_state": {"method": "r²SCAN+rVV10", "program": "dft", "energy_above_hull_meV_per_atom": 0, "magnetic_order": "none"}, "run_times": {"this_property": ["HSE06 single point (9 atoms, 3×3×3 k-mesh): 8 s on 16 vCPUs (AMD EPYC).", "HSE06 DFPT permittivity and Born charges with their ground state (9 atoms, 3×3×3 k-mesh, further k-points of its own for the field's response): 37 s on 16 vCPUs (AMD EPYC).", "Together these used 12 vCPU-minutes."]}}